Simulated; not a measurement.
{"formula": "ZnInGaO4", "space_group": "R3m", "property": "point defect", "of": {"defect": "Cr on Ga's site"}, "method": {"name": "DD-RSH-CAM supercell at one k-point, with the atoms relaxed from where r²SCAN left them after a search in PBEsol, and corrected for its size", "program": "VASP 6.6.1, with our DFT code for the band gap and the permittivities, and pydefect 0.10.1 for the correction", "known_error": "Only four levels of V to Ni in semiconductors were checked, which were 0.5 eV from measured ones on average and up to 1.2; those tests had no relaxation in the hybrid. This method failed a later check on 3d metals on a host atom's site, though it would have passed without the cases in Ge. It missed 4 of 13 measured levels, and we allowed at most a fifth. With each missed one put at a band edge, it was off by 27% of the gap on average, and a guess of mid-gap by 28%. That leaves out 32 more, which it hadn't settled or hadn't been run for. Of the 8 in hosts other than Ge it missed 1, and was off by 19%, against that guess's 23%."}, "notes": ["Charges from +3 to −1 were calculated, in a supercell of 63 atoms whose images lie 9.9 Å apart. There, at one mean-value k-point, away from Γ, VASP relaxed 38 defect structures with PBEsol, and then, with r²SCAN, the best at each charge that the defect held. A relaxation stops, often at its first step in the second functional, once it is predicted to gain under 4 meV more in the first or 8 meV in the second, and that gain is counted. One that runs out of steps may have up to 50 meV left. The size correction (after Kumagai and Oba) uses a static permittivity of 9.4 to 13.0 by axis.", "Only the nearest neighbours are listed, so longer bonds may be left out.", "In our tests on nine oxides of Zn, Cd or main-group metals, DD-RSH-CAM's gap was always wider than the measured one, by 0.7 eV on average. So this gap may be too wide, and levels may lie nearer one edge or both than is given.", "The remaining notes are on the crystal's structure and ground state.", "The gap of an oxide of Zn, Cd, In or tetravalent Sn in r²SCAN is often half the real one."], "caution": "Some of these results are doubtful; see the notes after them.", "values": {"host_band_gap_eV": 4.47, "stable_charges": [2, 1, 0], "transition_levels": [{"charges": "+2/+1", "above_valence_band_eV": 0.38, "below_conduction_band_eV": 4.08}, {"charges": "+1/0", "above_valence_band_eV": 1.71, "below_conduction_band_eV": 2.76}], "capture_of_a_carrier": {"charge_before": 1, "captures": "electron", "zero_phonon_line_eV": 2.76, "relaxation_energy_eV": 1.52, "mean_phonon_energy_meV": 90, "huang_rhys_factor": 16.9, "classical_barrier_to_nonradiative_capture_eV": 0.25, "emission_peak_if_radiative_eV": 1.24, "emission_width_at_300_K_eV": 0.9}}, "structure": {"cell": {"a": 3.311, "c": 25.764}, "sites": [["Zn", "3a", 0, 0, 0], ["In", "3a", 0, 0, 0.2157], ["Ga", "3a", 0, 0, 0.4316], ["O", "3a", 0, 0, 0.0977], ["O", "3a", 0, 0, 0.3553], ["O", "3a", 0, 0, 0.5074], ["O", "3a", 0, 0, 0.9235]], "relaxed_in": "r²SCAN", "starting_structure": "a calculated one from the Materials Project"}, "ground_state": {"method": "r²SCAN", "program": "our DFT code", "energy_above_hull_meV_per_atom": 22, "magnetic_order": "none"}, "notes_on_the_results": {"notes": ["VASP then relaxed the perfect cell and five of the defect's structures in DD-RSH-CAM, on the same lattice. The perfect cell's atoms moved by up to 0.02 Å, which gained 0.05 eV, and the defect's structures were given the same moves beforehand. The valence-band top is the perfect cell's highest level, moved by r²SCAN's step from its k-point to the true top. The gap of 4.47 eV is DD-RSH-CAM's by our DFT code on r²SCAN's structure, plus the 0.05 eV by which relaxing widened it at the cell's k-point. DD-RSH-CAM's share of exact exchange falls from 100% at short range to 24% at long range, which is the inverse of the crystal's electronic permittivity, and is half way between at 0.3 Å.", "With r²SCAN, VASP also ran the states that are stable or nearly so in a larger supercell, of 175 atoms whose images lie 12.8 Å apart, but not every run there finished and came to rest. So they all keep the first cell's energies.", "As the Fermi level rises through the gap, the defect's charge goes from +2 to +1, then 0. (+2/+1) lies 0.38 eV above the valence-band top and 4.08 eV below the conduction-band bottom. (+1/0) lies 1.71 eV above the valence-band top and 2.76 eV below the conduction-band bottom. No negative state was found to be stable in the gap (though the crossing (0/−1) lies only 0.06 eV inside the conduction band).", "Counting from the valence-band top, the study from r²SCAN's energies, in HSE06's gap of 3.0 eV, has (+3/+2) at 0.26 eV; (+2/+1) at 0.82 eV; (+1/0) at 1.96 eV. That puts (+3/+2) 2.75 eV, (+2/+1) 2.19 eV and (+1/0) 1.05 eV below HSE06's conduction-band bottom.", "At a charge of +2, with one unpaired electron and 85% of the atoms' spin on one Cr, it has 5 O at 1.70 to 1.89 Å, where Ga had 5 O at 1.91 to 1.96 Å. At a charge of +1, with two unpaired electrons and 93% of the atoms' spin on one Cr, it has 5 O at 1.79 to 1.95 Å, where Ga had 5 O at 1.91 to 1.96 Å. At a charge of 0, with three unpaired electrons and 97% of the atoms' spin on one Cr, it has 5 O at 1.93 to 1.96 Å, where Ga had 5 O at 1.91 to 1.96 Å.", "The defect's own relaxation in DD-RSH-CAM gained 0.34 eV at +3, 0.16 eV at +2, 0.02 eV at +1, 0.16 eV at 0 and 0.15 eV at −1.", "At a charge of +1 the defect can capture an electron from the conduction-band bottom, which frees 2.76 eV. The atoms then move, by 1.7 amu^½ Å in mass-weighted distance, and give 1.52 eV to phonons, so the emission peaks at 1.24 eV. Of that relaxation, 0.33 eV is the correction for the cell's size, mostly for the ions' polarisation beyond it. The motion and its forces are only those within the cell. By the forces that set off that motion, the phonons' mean energy is 90 meV, and so the Huang–Rhys factor is 17. That makes the band 0.87 eV wide at half its height in the cold, and 0.90 eV at 300 K. The two states' parabolas cross 0.25 eV up, which is the classical barrier to capture without light. Any error in DD-RSH-CAM's gap passes into these energies. Stiff modes rule the phonons' mean energy, so the Huang–Rhys factor is a lower bound. This isn't the light of a transition within Cr's own d or f shells, which wasn't calculated. This hybrid's light wasn't checked against measurement.", "At a charge of +1 and −1 at least one starting structure didn't settle, or rearranged the whole cell, and is left out. Where Cr has a partly filled d or f shell, its levels are less sure, since its starting structures and spins come from semilocal functionals, and a hybrid too can misplace such a shell.", "The functionals r²SCAN, HSE06 and DD-RSH-CAM agree that this defect can turn positive (a donor level), but not on its charges: in r²SCAN it is stable at a charge of +3, +2, +1 and 0; in HSE06 and DD-RSH-CAM at +2, +1 and 0. A level counts here however deep it is, and needn't dope the crystal. Of the levels that can be compared, (+1/0) differs most: r²SCAN, HSE06 and DD-RSH-CAM put it 65%, 52% and 38% of the way up their gaps, and differ by 27% of the gap. These results aren't independent: each hybrid starts from r²SCAN's structures and spins and tries no other charge, and r²SCAN takes HSE06's band edges.", "Across a series of dopants on Ga's site in this crystal, r²SCAN and HSE06 agree on the trend of the levels that both give as values. Among 9 dopants, 36 pairs of those levels have the same charges and lie at least 5% of the gap apart in some functional, and both put 36 of these pairs in the same order. That leaves out any level that one of them doesn't settle, on which they may agree less. On whether a dopant can turn positive, negative, both or neither anywhere in the gap, they agree for 14 of the 14 whose stable charges both give. DD-RSH-CAM has too few of those levels to be compared."]}, "run_times": {"this_property": ["Our DFT code, r²SCAN DFPT permittivity and Born charges with their ground state (7 atoms, 256 k-points, further k-points of its own for the field's response): 12 s on 16 vCPUs (AMD EPYC).", "Our DFT code, RPA@r²SCAN dielectric matrix at one q-point with its ground state (7 atoms, 16 k-points, 732 empty bands, 150 eV screening cutoff): 9 s on 4 vCPUs (AMD EPYC).", "Our DFT code, DD-RSH-CAM single point (7 atoms, 121 k-points): 15 s on 16 vCPUs (AMD EPYC).", "Our DFT code, DD-RSH-CAM's screened stand-in single point with band energies (7 atoms, 121 k-points, bands at 3 k-points): 36 s on 16 vCPUs (AMD EPYC).", "Our DFT code, r²SCAN single point (7 atoms, 121 k-points): 4 s on 4 vCPUs (AMD EPYC).", "Our DFT code, HSE06 single point with band energies (7 atoms, 121 k-points, bands at 3 k-points): 31 s on 16 vCPUs (AMD EPYC).", "Our DFT code, r²SCAN single point with band energies (7 atoms, 432 k-points, bands at 4 k-points): 5 s on 4 vCPUs (AMD EPYC).", "Our DFT code, r²SCAN DFPT Γ-point phonons, permittivity and Born charges with their ground state (7 atoms, 256 k-points, further k-points of its own for the field's response): 15 s on 16 vCPUs (AMD EPYC).", "pydefect, finite-size charge corrections, 33 runs: 1 to 3 s each on 4 vCPUs, summing to 72 s.", "Its runs, timed or not, include those on the perfect crystal, and the semilocal search for the defect's structures."]}}